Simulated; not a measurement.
{"formula": "TlNp2Br8", "space_group": "P-1", "property": "relaxed structure and formation energy", "method": {"name": "r²SCAN+rVV10", "program": "dft", "known_error": "On compounds of Pa to Cm in our tests, with or without rVV10, it missed over 50 measured formation enthalpies by 0.07 to 0.08 eV per atom and 147 volumes by 2.2% on average."}, "notes": ["A learned potential took the relaxation's first steps, and DFT finished it. No distortion of lower symmetry was looked for, except any that an order of spins or orbitals brings, so the crystal may be unstable against one.", "The values with spin–orbit coupling rest on a further run, with no atom moved and the spins started along c. All the others leave it out. With Pa to Cm we haven't tested the coupling's effect on the formation energy against measurement, and it can differ much between functionals and between programs.", "The hull is built from a list of measured and predicted phases of these elements, in the same method. Most of those were relaxed by a learned potential and then loosely by DFT, which in a few left the potential's cell as it was.", "In our tests the cohesive energies of Th to Cm missed by up to 1 eV per atom.", "Without spin–orbit coupling, which lowers free atoms of Tl, Pb, Bi and Po, the cohesive energy is too high.", "The states at the Fermi level are averaged over about 0.1 eV.", "A label such as Br1 counts that element's sites, in the structure's order.", "The formation energy is relative to hcp Tl, α-Np and solid Br₂.", "Our list of phases has no other structure of this formula, so none was compared.", "A partly filled 5f shell has several states in r²SCAN, and a calculation can end in one that is up to 0.1 eV per atom above the lowest, with another gap and another ranking of the magnetic orders. An order of the 5f electrons can distort a crystal far more here than it really does: in our tests it strained a cubic one by 3.5%.", "The moments on neptunium are the spins alone, without the orbital moment, which opposes the spin and is usually as large or larger. The real moments on neptunium, and their order, may be quite different, or they may vanish.", "Neptunium has no stable isotope, so this crystal is radioactive.", "r²SCAN+rVV10 can give a metal moments that are too large, or that the real one lacks, and can choose the wrong order."], "caution": "Some of these results are doubtful; see the notes after them.", "values": {"formation_energy_eV_per_atom": -1.614, "energy_above_hull_meV_per_atom": 24, "cohesive_energy_eV_per_atom": 3.8, "band_gap_eV": 0.0, "states_at_fermi_level_per_eV_per_atom": 0.4, "unenhanced_sommerfeld_coefficient_mJ_per_K2_per_mol_of_atoms": 0.93, "density_g_per_cm3": 6.66, "volume_Å3_per_atom": 29.85, "magnetic_order": "ferromagnetic", "kind_of_order_is_decided_in_this_method": false, "net_moment_μB_per_formula_unit": 7.0, "formation_energy_with_spin_orbit_eV_per_atom": -1.573, "band_gap_with_spin_orbit_eV": 0.0, "states_at_fermi_level_with_spin_orbit_per_eV_per_atom": 0.46, "dimensions_of_bonding": 3, "is_polar": false, "nearest_neighbours_Å": {"Np–Br": 2.87, "Tl–Br": 3.34}, "neighbours": {"Tl": "10 Br at 3.34 to 3.66 Å", "Np": "8 Br at 2.87 to 3.19 Å [NpBr₈ triangular dodecahedron]", "Br1": "2 Np at 2.87 and 3.19 Å and 1 Tl at 3.34 Å", "Br2": "2 Np at 2.90 and 2.95 Å (107° apart) and 1 Tl at 3.54 Å", "Br3": "2 Np at 2.89 and 2.94 Å (108° apart) and 1 Tl at 3.61 Å", "Br4": "2 Np at 2.94 and 3.07 Å (109° apart) and 2 Tl at 3.47 and 3.66 Å"}, "lowest_mixture_of_other_formulas": [{"formula": "Tl2NpBr6", "space_group": "P2_1/c", "share_of_atoms": 0.409, "formation_energy_eV_per_atom": -1.379, "structure_is_from": "Alexandria"}, {"formula": "NpBr3", "space_group": "P6_3/m", "share_of_atoms": 0.364, "formation_energy_eV_per_atom": -1.952, "structure_is_from": "the Materials Project"}, {"formula": "NpBr4", "space_group": "I4_1/a", "share_of_atoms": 0.227, "formation_energy_eV_per_atom": -1.599, "structure_is_by_analogy": true}], "energy_above_that_mixture_meV_per_atom": 24}, "structure": {"cell": {"a": 5.783, "b": 7.495, "c": 8.269, "alpha": 111.42, "beta": 94.43, "gamma": 96.88}, "sites": [["Tl", "1a", 0, 0, 0], ["Np", "2i", 0.4859, 0.6724, 0.3137], ["Br", "2i", 0.0092, 0.7006, 0.2164], ["Br", "2i", 0.2173, 0.3749, 0.4103], ["Br", "2i", 0.3448, 0.931, 0.6416], ["Br", "2i", 0.4685, 0.7042, 0.9532]], "relaxed_in": "r²SCAN+rVV10", "before_relaxation": {"source": "a calculated one from the Alexandria database", "space_group": "C2/m", "cell": {"a": 9.028, "b": 13.359, "c": 5.791, "beta": 100.59}, "sites": [["Tl", "2a", 0, 0, 0], ["Np", "4h", 0, 0.3199, 0.5], ["Br", "4g", 0, 0.2585, 0], ["Br", "4i", 0.4008, 0, 0.22], ["Br", "8j", 0.1916, 0.1361, 0.5771]]}}, "notes_on_the_results": {"notes": ["The crystal's relaxation began in space group C2/m with 11 atoms in the primitive cell, and didn't keep that symmetry.", "Through its 10 Br, Tl shares faces with 2 Np, edges with 2 Tl and 4 Np, and corners with 6 Np. Through its 8 Br, Np shares a face with 1 Tl, edges with 2 Tl and 3 Np, and corners with 3 Tl and 2 Np.", "The magnetic order is undecided, since the lowest states are too close to rank with confidence.", "Any gap is under 0.05 eV. Its Fermi level lies about 0.2 eV below a gap of about 1.0 eV, with 1 hole between them for every 11 atoms. r²SCAN puts the filled 5f levels of neptunium too high and the empty ones too low, which can close a gap, and then makes its magnetic order unreliable. Such salts are usually insulators, so the real crystal may well have a gap."]}, "run_times": {"relaxation_and_ground_state": ["The learned potential PET-OMat, first guess at the structure, which DFT may not use (11 atoms): 8 s on 4 vCPUs (AMD EPYC).", "r²SCAN+rVV10 single point (11 atoms, 30 k-points, spin-polarised): 2.0 min on 4 vCPUs (Intel Xeon).", "r²SCAN+rVV10 single point, 20 runs (spin-polarised): from 27 s (11 atoms, 75 k-points, light settings) to 6.9 min (22 atoms, 40 k-points, light settings) on 16 vCPUs, summing to 52 min.", "r²SCAN+rVV10 relaxation, 5 runs (spin-polarised): from 3.2 min (11 atoms, 324 k-points, 2 steps) to 21 min (22 atoms, 162 k-points, 2 steps) on 16 vCPUs (Intel Xeon), summing to 63 min.", "r²SCAN+rVV10 relaxation (22 atoms, 72 k-points, spin-polarised, 15 steps): 80 min on 32 vCPUs (Intel Xeon).", "r²SCAN+rVV10 relaxation, with its SCF unconverged (22 atoms, 72 k-points, spin-polarised): 13 min on 16 vCPUs (Intel Xeon).", "r²SCAN+rVV10 single point with band energies, 2 runs (11 atoms, 300 k-points, spin-polarised): 4.3 min (bands at 44 k-points) and 5.2 min (bands at 370 k-points) on 16 vCPUs (Intel Xeon).", "r²SCAN+rVV10 single point with density of states (11 atoms, 60 k-points, 480-point k-mesh for the density of states, spin-polarised): 96 s on 16 vCPUs (Intel Xeon).", "r²SCAN+rVV10+SOC single point with density of states (11 atoms, 60 k-points, 480-point k-mesh for the density of states): 7.5 min on 16 vCPUs (Intel Xeon).", "Together these used 81 vCPU-hours."]}}